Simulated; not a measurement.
{"formula": "NaCeBe2H8", "space_group": "R-3", "property": "orbital make-up of the electronic states", "method": {"name": "r²SCAN, with Löwdin's projections of the states", "program": "our DFT code", "known_error": "In our tests on 61 crystals, our DFT code and VASP agreed within 0.05 eV on a centre and 1 point on a share nine times in ten, but another choice of orbitals often changes a share by 10 to 60% of itself, and typically moves a centre by 0.1 eV, or by 0.3 for an early metal's d and 0.7 for a metal's p."}, "notes": ["Our DFT code projects the states on free atoms' orbitals, made orthogonal by Löwdin's method, and our own script averages over energy, so counts and shares are approximate.", "A shell's centre is the mean energy of the middle 80% of its filled states, over all its element's atoms, and its marks are the means around their 10% and 90% points. Its count includes its share of the bonds, so a formally empty shell has one too.", "Energies are from the valence-band top, and states are counted down to −12 eV, or −17 for Ce 5d. A shell may have gaps between its marks, so its centre is a mean and needn't be a level. Weight in a distant band can pull a mark far out, and the centre too.", "The shares of the highest filled and the lowest empty state are means over any states that are degenerate with them. Those within 0.3 eV can differ, since a flatter band nearby can outweigh that state.", "The rest of the states lies in shells that aren't named, such as most elements' outer s, or in no orbital, as between the atoms. Most metals' empty p shells aren't projected on, so their neighbours' counts and shares take in part of that weight.", "The d shell of Ce is wide enough to take in part of the neighbours' states, so its weight in the filled states can be too high.", "These states are calculated without spin–orbit coupling, which would split Ce 4f.", "The remaining notes are on the crystal's structure and ground state.", "r²SCAN leaves the 4f electron of trivalent Ce at the Fermi level, which can make an insulator a metal. A partly filled 4f shell has several states in r²SCAN, and a calculation can end in one that is up to 0.1 eV per atom above the lowest.", "r²SCAN can choose the wrong magnetic order, or give one to a crystal that really has none."], "caution": "The crystal's structure or ground state is in some doubt; see the notes after the results.", "structure": {"cell": {"a": 4.519, "c": 20.007}, "sites": [["Na", "3a", 0, 0, 0], ["Ce", "3b", 0, 0, 0.5], ["Be", "6c", 0, 0, 0.2447], ["H", "6c", 0, 0, 0.1705], ["H", "18f", 0, 0.416, 0.0707]], "relaxed_in": "r²SCAN", "starting_structure": "a calculated one from the Alexandria database"}, "values": {"filled_shells": {"Ce 5d": {"electrons_per_atom": 1.7, "centre_eV": -4.24, "lower_mark_eV": -6.3, "upper_mark_eV": -3.0}, "Ce 4f": {"electrons_per_atom": 1.2, "centre_eV": -0.3, "lower_mark_eV": -2.7, "upper_mark_eV": 0.0}, "H 1s": {"electrons_per_atom": 1.1, "centre_eV": -4.04, "lower_mark_eV": -6.5, "upper_mark_eV": -2.6}}, "shares_within_0.3_eV_of_the_valence_band_top_percent": {"Ce 4f": 98, "Ce 5d": 1, "the rest": 1}, "shares_within_0.3_eV_of_the_conduction_band_bottom_percent": {"Ce 4f": 97, "Ce 5d": 1, "H 1s": 1, "the rest": 1}, "shares_of_the_highest_filled_state_percent": {"Ce 4f": 99}, "shares_of_the_lowest_empty_state_percent": {"Ce 4f": 97, "H 1s": 1, "the rest": 2}, "other_spins_edge_below_the_valence_band_top_eV": 2.17, "other_spins_edge_above_the_conduction_band_bottom_eV": 0.61, "top_and_bottom_have_opposite_spins": false}, "ground_state": {"method": "r²SCAN", "program": "our DFT code", "energy_above_hull_meV_per_atom": 0, "magnetic_order": "ferromagnetic", "kind_of_order_is_decided_in_this_method": false}, "notes_on_the_results": {"notes": ["The remaining notes are on the crystal's structure and ground state.", "The magnetic order is undecided, since the lowest states are too close to rank with confidence.", "Beside the open 4f shell of trivalent Ce, the gap in r²SCAN usually opens at the 4f levels, and one of this size was typically a third of HSE06's in our tests."]}, "run_times": {"this_property": ["Our DFT code, r²SCAN single point with density of states (12 atoms, 8×8×8 k-mesh, 15×15×15 k-mesh for the density of states, spin-polarised): 41 s on 16 vCPUs (Intel Xeon)."]}}